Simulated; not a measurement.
{"formula": "ScIn2Sn", "space_group": "P4/mmm", "property": "Bader charges", "method": {"name": "r²SCAN, with Bader's analysis of the density", "program": "our DFT code", "known_error": "In our tests on over 100 crystals, our DFT code's and VASP's mean charges of an element differed by 0.01 e in the median, and by about 0.3 e at most, in perchlorates, where our DFT code's match a calculation with all the electrons."}, "notes": ["A Bader charge is not an oxidation state: in a salt it's usually smaller, and in an alloy it also counts how the atoms share the space.", "Our own script averages the atoms' charges, and gives any maximum of the density on a bond between two like atoms of a non-metal or metalloid to those atoms.", "Electrons between the atoms, as in an electride, count as an atom's unless the density has a maximum there.", "The values leave out spin–orbit coupling.", "The remaining notes are on the crystal's structure and ground state.", "r²SCAN puts grey tin, the reference for Sn, about 0.1 eV per atom too far below white tin, the metal (against the real difference in Mehl et al., arXiv:2010.07168). So a metal's formation energy can be about 0.1 eV too high for each Sn atom, as our fit to measured intermetallics also finds, with a wide scatter. That changes its energy above the hull only where elemental Sn is a competing phase."], "structure": {"cell": {"a": 4.402, "c": 4.799}, "sites": [["Sc", "1a", 0, 0, 0], ["In", "2e", 0, 0.5, 0.5], ["Sn", "1c", 0.5, 0.5, 0]], "relaxed_in": "r²SCAN", "starting_structure": "a calculated one, made by putting other elements into a structure from the Materials Project or the Crystallography Open Database and relaxing it with the learned potential PET-OMat"}, "values": {"mean_charges_e": {"Sc": 1.41, "In": -0.34, "Sn": -0.73}, "mean_basin_volumes_Å3": {"Sc": 13.3, "In": 25.3, "Sn": 29.0}}, "ground_state": {"method": "r²SCAN", "program": "our DFT code", "energy_above_hull_meV_per_atom": 38, "magnetic_order": "none"}, "run_times": {"this_property": ["Our DFT code, r²SCAN single point with Bader charges (4 atoms, 2,178 k-points): 17 s on 4 vCPUs (AMD EPYC)."]}}